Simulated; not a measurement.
{"formula": "CdMnSnCl6", "space_group": "P-31c", "property": "refractive index and optical absorption", "method": {"name": "r²SCAN+U+rVV10 by independent particles, moved to HSE06's gap, without excitons, local fields, phonons or spin–orbit coupling", "program": "dft", "known_error": "We have no test on magnets, and in our tests on 54 other crystals with direct gaps over 1.2 eV, it missed the refractive index measured below the gap by 3% on average."}, "notes": ["In a magnet one shift for all transitions is crude, and those within an ion's own shell, which colour many such crystals, are missing.", "Spin–orbit coupling, which is left out, narrows the band gap by an estimated 0.14 eV, and may move the onsets by as much.", "The onsets share the error of HSE06's gap. We have no test on such magnets, and in our tests on 44 magnetic insulators of 3d metals HSE06 missed the measured gap by 0.7 eV on average.", "Coordinates of k are in the reciprocal axes of the conventional cell.", "The remaining notes are on the crystal's structure and ground state.", "In our tests on five chlorides and bromides, the gap in r²SCAN with a U was up to 1.5 eV too narrow.", "With spin–orbit coupling a gap in r²SCAN+U+rVV10 is usually too narrow, so it needn't be nearer the real one than the gap without.", "r²SCAN+U+rVV10 can choose the wrong magnetic order, or give one to a crystal that really has none."], "structure": {"cell": {"a": 6.607, "c": 12.178}, "sites": [["Cd", "2c", "1/3", "2/3", 0.25], ["Mn", "2d", "2/3", "1/3", 0.25], ["Sn", "2b", 0, 0, 0], ["Cl", "12i", 0.01, 0.3615, 0.6306]], "relaxed_in": "r²SCAN+U+rVV10 (U = 1.7 eV on Mn)", "starting_structure": "a calculated one from the Alexandria database"}, "values": {"refractive_index_at_long_wavelengths": 1.99, "electronic_permittivity": 3.97, "refractive_index_at_589_nm": 2.06, "refractive_index_at_589_nm_by_polarisation": {"across c": 2.07, "along c": 2.06}, "birefringence_at_long_wavelengths": 0.009, "birefringence_at_589_nm": 0.008, "abbe_number": 18, "onset_of_direct_absorption_at_1_per_μm_eV": 3.87, "onset_above_band_gap_eV": 0.06, "onset_of_direct_absorption_at_10_per_μm_eV": 4.07, "direct_absorption_at_589_nm_per_μm": 0, "efficiency_of_an_ideal_solar_cell_0.5_μm_thick_by_direct_absorption_percent": 0.1}, "ground_state": {"method": "r²SCAN+U+rVV10", "program": "dft", "energy_above_hull_meV_per_atom": 27, "magnetic_order": "antiferromagnetic"}, "notes_on_the_results": {"notes": ["Every transition is moved up by 0.60 eV, which makes the least direct gap 3.82 eV, as in HSE06. The band gap in HSE06 is 3.80 eV, and without phonons nothing is absorbed between the two.", "The transition across r²SCAN+U+rVV10's least direct gap, at a point near k = (0.33, 0.33, 0.44), is weak: its Kane energy 2|p|²/m is 0.73 eV, as a mean over polarisations (1.1 across c and 0.00 along c). The first transition at that point whose mean Kane energy is 1 eV or more lies 0.14 eV higher.", "Some polarisation reaches 1 per μm at 3.85 eV, and at 4.06 eV all of them do, a spread of 0.22 eV. By axis, it is first reached at 3.85 eV across c and 4.06 eV along c.", "Up to 11 eV, the mean ε₂, smoothed by 0.1 eV, has peaks of 3.8 at 4.9 eV and 5.1 at 6.7 eV."]}, "run_times": {"this_property": ["HSE06 single point with band energies (18 atoms, 18 k-points, bands at 6 k-points, spin-polarised): 2.2 min on 16 vCPUs (Intel Xeon).", "r²SCAN+U+rVV10 single point with independent-particle optics (18 atoms, 108 k-points, 185 bands, k·p interpolation between the k-points, spin-polarised): 74 s on 16 vCPUs (Intel Xeon).", "r²SCAN+U+rVV10 single point with independent-particle optics (18 atoms, 108 k-points, 1 k-point for the optics, 47 empty bands, spin-polarised): 57 s on 16 vCPUs (Intel Xeon).", "Together these used 71 vCPU-minutes."]}}